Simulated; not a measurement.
{"series": "on α-cristobalite SiO₂(101) with 4.9 single silanols per nm²: M(acac)₃ binds at O–H and loses acac as Hacac", "what_changes": "the central atom M", "about": "These values are gathered from the members' own records, and the series may have further members that aren't given here. A pair of members is compared in the methods that have both. The methods disagree on it if two put it in opposite orders, each by more than any stated margin, and it's otherwise too close to tell if one is within that margin. Signs are counted likewise. A percentage is null where the mean size is within the margin. Agreement between methods doesn't show that they're right.", "quantities": [{"quantity": "the adsorption energy, in eV", "methods_and_checks": ["Plane-wave PAW DFT on slabs in VASP 6.6.1, with no zero-point terms. A learned potential proposed the structures, r²SCAN+rVV10 converged them, and any other method is a single point on those. This sort of step missed our check against measurements. Against 4 measured apparent activation energies, of silanes with silica's OH and of water with Al–CH₃, with zero-point terms added, r²SCAN+rVV10 was off by 0.27 eV on average (31% of their mean size), and too low in 2. On the same structures the error was 0.26 eV (30%) in HSE06-D3(BJ), 0.28 eV (33%) in rev-vdW-DF2, 0.48 eV (56%) in RPBE. Of 5 differences over 0.3 eV between those cases, r²SCAN+rVV10 had the right sign in 3, and was off by 0.45 eV (55%) on average. One reference was measured in supercritical CO₂, and one is our slope through two measured rates. No barrier of a metal precursor, or on a nitride, was checked. As a rough test of energies, one molecule's ligand exchanges in r²SCAN+rVV10 released this share of a whole cycle's measured heat, which includes the film's condensation: 72% for Al₂O₃. These checks, and any counts of repeated searches, are from calculations in our DFT code, another code. On our DFT code's structures for 81 cases, VASP's barriers and energies differed from that code's by a mean 0.016 eV in r²SCAN+rVV10 (1.4% of their mean size), by 0.009 eV or less in HSE06-D3(BJ) and RPBE (under 1%), and by 0.031 eV in rev-vdW-DF2 (3%). In the 38 quickest of 64 cases that were repeated whole, r²SCAN+rVV10's values differed by a median 0.013 eV (1%). But three of those searches ended with another path or site, and had values up to fourfold, or 1.5 eV, apart. RPBE has no dispersion term, so can put a state that dispersion binds, as it does a large adsorbed molecule, far too high. The methods' agreement is therefore also counted without it. A value “on a cluster” is a hybrid's on the slab, corrected to the named method on a cluster that is cut from it, and so isn't independent of that hybrid's."], "members": [{"member": "Al", "note": "Its own record lists a doubt. Its path starts with a bond already parted, so its barrier may be only a later part's.", "r²SCAN+rVV10": -1.52, "HSE06-D3(BJ)": -1.53, "rev-vdW-DF2": -1.35, "RPBE": 0.23, "ωB97M-V on a cluster": -1.53}, {"member": "In", "note": "Its own record lists a doubt. Its path starts with a bond already parted, so its barrier may be only a later part's.", "r²SCAN+rVV10": -1.55, "HSE06-D3(BJ)": -1.58, "rev-vdW-DF2": -1.4, "RPBE": 0.01, "ωB97M-V on a cluster": -1.57}], "agreement": {"margin": 0.03, "all methods but RPBE and ωB97M-V on a cluster": {"on_each_member's_sign": {"agree": 2, "disagree": 0}, "on_each_pair's_order": {"agree": 0, "disagree": 0, "too_close_to_tell": 1}}, "all methods": {"on_each_member's_sign": {"agree": 0, "disagree": 1, "too_close_to_tell": 1}, "on_each_pair's_order": {"agree": 0, "disagree": 0, "too_close_to_tell": 1}}, "HSE06-D3(BJ) against r²SCAN+rVV10": {"on_each_member's_sign": {"agree": 2, "disagree": 0}, "on_each_pair's_order": {"agree": 0, "disagree": 0, "too_close_to_tell": 1}, "mean_difference": -0.02, "mean_absolute_difference_as_percent_of_the_mean_size": 1.3, "mean_absolute_difference_in_changes_between_members_as_percent_of_their_mean_size": 66.7}, "rev-vdW-DF2 against r²SCAN+rVV10": {"on_each_member's_sign": {"agree": 2, "disagree": 0}, "on_each_pair's_order": {"agree": 0, "disagree": 0, "too_close_to_tell": 1}, "mean_difference": 0.16, "mean_absolute_difference_as_percent_of_the_mean_size": 10.4, "mean_absolute_difference_in_changes_between_members_as_percent_of_their_mean_size": 66.7}, "RPBE against r²SCAN+rVV10": {"on_each_member's_sign": {"agree": 0, "disagree": 1, "too_close_to_tell": 1}, "on_each_pair's_order": {"agree": 0, "disagree": 0, "too_close_to_tell": 1}, "mean_difference": 1.66, "mean_absolute_difference_as_percent_of_the_mean_size": 107.8, "mean_absolute_difference_in_changes_between_members_as_percent_of_their_mean_size": 633.3}, "ωB97M-V on a cluster against r²SCAN+rVV10": {"on_each_member's_sign": {"agree": 2, "disagree": 0}, "on_each_pair's_order": {"agree": 0, "disagree": 0, "too_close_to_tell": 1}, "mean_difference": -0.015, "mean_absolute_difference_as_percent_of_the_mean_size": 1.0, "mean_absolute_difference_in_changes_between_members_as_percent_of_their_mean_size": 33.3}}}, {"quantity": "the reaction energy, in eV", "methods_and_checks": ["Plane-wave PAW DFT on slabs in VASP 6.6.1, with no zero-point terms. A learned potential proposed the structures, r²SCAN+rVV10 converged them, and any other method is a single point on those. This sort of step missed our check against measurements. Against 4 measured apparent activation energies, of silanes with silica's OH and of water with Al–CH₃, with zero-point terms added, r²SCAN+rVV10 was off by 0.27 eV on average (31% of their mean size), and too low in 2. On the same structures the error was 0.26 eV (30%) in HSE06-D3(BJ), 0.28 eV (33%) in rev-vdW-DF2, 0.48 eV (56%) in RPBE. Of 5 differences over 0.3 eV between those cases, r²SCAN+rVV10 had the right sign in 3, and was off by 0.45 eV (55%) on average. One reference was measured in supercritical CO₂, and one is our slope through two measured rates. No barrier of a metal precursor, or on a nitride, was checked. As a rough test of energies, one molecule's ligand exchanges in r²SCAN+rVV10 released this share of a whole cycle's measured heat, which includes the film's condensation: 72% for Al₂O₃. These checks, and any counts of repeated searches, are from calculations in our DFT code, another code. On our DFT code's structures for 81 cases, VASP's barriers and energies differed from that code's by a mean 0.016 eV in r²SCAN+rVV10 (1.4% of their mean size), by 0.009 eV or less in HSE06-D3(BJ) and RPBE (under 1%), and by 0.031 eV in rev-vdW-DF2 (3%). In the 38 quickest of 64 cases that were repeated whole, r²SCAN+rVV10's values differed by a median 0.013 eV (1%). But three of those searches ended with another path or site, and had values up to fourfold, or 1.5 eV, apart. RPBE has no dispersion term, so can put a state that dispersion binds, as it does a large adsorbed molecule, far too high. The methods' agreement is therefore also counted without it. A value “on a cluster” is a hybrid's on the slab, corrected to the named method on a cluster that is cut from it, and so isn't independent of that hybrid's."], "members": [{"member": "Al", "note": "Its own record lists a doubt. Its path starts with a bond already parted, so its barrier may be only a later part's.", "r²SCAN+rVV10": -0.62, "HSE06-D3(BJ)": -0.8, "rev-vdW-DF2": -0.63, "RPBE": 0.22, "ωB97M-V on a cluster": -0.69}, {"member": "In", "note": "Its own record lists a doubt. Its path starts with a bond already parted, so its barrier may be only a later part's.", "r²SCAN+rVV10": -0.86, "HSE06-D3(BJ)": -0.94, "rev-vdW-DF2": -0.81, "RPBE": 0.36}], "agreement": {"margin": 0.03, "all methods but RPBE and ωB97M-V on a cluster": {"on_each_member's_sign": {"agree": 2, "disagree": 0}, "on_each_pair's_order": {"agree": 1, "disagree": 0}}, "all methods": {"on_each_member's_sign": {"agree": 0, "disagree": 2}, "on_each_pair's_order": {"agree": 0, "disagree": 1}}, "HSE06-D3(BJ) against r²SCAN+rVV10": {"on_each_member's_sign": {"agree": 2, "disagree": 0}, "on_each_pair's_order": {"agree": 1, "disagree": 0}, "mean_difference": -0.13, "mean_absolute_difference_as_percent_of_the_mean_size": 17.6, "mean_absolute_difference_in_changes_between_members_as_percent_of_their_mean_size": 41.7}, "rev-vdW-DF2 against r²SCAN+rVV10": {"on_each_member's_sign": {"agree": 2, "disagree": 0}, "on_each_pair's_order": {"agree": 1, "disagree": 0}, "mean_difference": 0.02, "mean_absolute_difference_as_percent_of_the_mean_size": 4.1, "mean_absolute_difference_in_changes_between_members_as_percent_of_their_mean_size": 25.0}, "RPBE against r²SCAN+rVV10": {"on_each_member's_sign": {"agree": 0, "disagree": 2}, "on_each_pair's_order": {"agree": 0, "disagree": 1}, "mean_difference": 1.03, "mean_absolute_difference_as_percent_of_the_mean_size": 139.2, "mean_absolute_difference_in_changes_between_members_as_percent_of_their_mean_size": 158.3}}}]}